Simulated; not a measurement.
{"formula": "La2NiPd3Ge4", "space_group": "P-4m2", "property": "orbital make-up of the electronic states", "method": {"name": "r²SCAN, with Löwdin's projections of the states", "program": "our DFT code", "known_error": "In our tests on 61 crystals, our DFT code and VASP agreed within 0.05 eV on a centre and 1 point on a share nine times in ten, but another choice of orbitals often changes a share by 10 to 60% of itself, and typically moves a centre by 0.1 eV, or by 0.3 for an early metal's d and 0.7 for a metal's p."}, "notes": ["Our DFT code projects the states on free atoms' orbitals, made orthogonal by Löwdin's method, and our own script averages over energy, so counts and shares are approximate.", "A shell's centre is the mean energy of the middle 80% of its filled states, over all its element's atoms, and its marks are the means around their 10% and 90% points. Its count includes its share of the bonds, so a formally empty shell has one too.", "Energies are from the Fermi level, and states are counted down to −12 eV, or −17 for La 5d, Ge 4s and Ge 4p. A shell may have gaps between its marks, so its centre is a mean and needn't be a level. Weight in a distant band can pull a mark far out, and the centre too.", "Densities of states are of both spins, and are converged to about 5%, except beside narrow peaks and in dips. Those at the Fermi level are averaged over about 0.1 eV, so beside a steep edge they take in its tail.", "The rest of the states lies in shells that aren't named, such as most elements' outer s, or in no orbital, as between the atoms. Most metals' empty p shells aren't projected on, so their neighbours' counts and shares take in part of that weight.", "The d shell of La is wide enough to take in part of the neighbours' states, so its weight in the filled states and at the Fermi level can be too high.", "The f shell of La is empty in the free atom, so its count is mixed in from other states, and its weight in the filled states and at the Fermi level depends much on the projection."], "structure": {"cell": {"a": 4.353, "c": 10.029}, "sites": [["La", "2g", 0, 0.5, 0.248], ["Ni", "1a", 0, 0, 0], ["Pd", "1b", 0.5, 0.5, 0], ["Pd", "2g", 0, 0.5, 0.6289], ["Ge", "1c", 0.5, 0.5, 0.5], ["Ge", "1d", 0, 0, 0.5], ["Ge", "2g", 0, 0.5, 0.8801]], "relaxed_in": "r²SCAN", "starting_structure": "a calculated one from the Alexandria database"}, "values": {"filled_shells": {"La 5d": {"electrons_per_atom": 2.1, "centre_eV": -2.55, "lower_mark_eV": -7.8, "upper_mark_eV": -0.3}, "La 4f": {"electrons_per_atom": 0.2, "centre_eV": -1.93, "lower_mark_eV": -5.3, "upper_mark_eV": -0.2}, "Ni 3d": {"electrons_per_atom": 8.9, "centre_eV": -1.68, "lower_mark_eV": -2.7, "upper_mark_eV": -0.6}, "Pd 4d": {"electrons_per_atom": 9.2, "centre_eV": -3.75, "lower_mark_eV": -5.2, "upper_mark_eV": -2.0}, "Ge 4s": {"electrons_per_atom": 1.4, "centre_eV": -8.79, "lower_mark_eV": -10.3, "upper_mark_eV": -3.1}, "Ge 4p": {"electrons_per_atom": 2.8, "centre_eV": -3.1, "lower_mark_eV": -5.6, "upper_mark_eV": -0.5}}, "states_at_the_fermi_level_per_eV_per_atom": 0.59, "mean_states_per_eV_per_atom_in_ranges_from_the_fermi_level": {"−1.5 to 0 eV": 0.7, "−0.3 to 0 eV": 0.61, "0 to 0.3 eV": 0.5, "0 to 1.5 eV": 0.39}, "shares_at_the_fermi_level_percent": {"Ge 4p": 32, "La 5d": 26, "Ni 3d": 15, "Pd 4d": 14, "Ge 4s": 4, "La 4f": 3, "the rest": 6}, "states_at_the_fermi_level_per_eV_per_atom_of_its_element": {"La 5d": 0.77, "La 4f": 0.093, "Ni 3d": 0.91, "Pd 4d": 0.28, "Ge 4s": 0.059, "Ge 4p": 0.46}}, "ground_state": {"method": "r²SCAN", "program": "our DFT code", "energy_above_hull_meV_per_atom": 37, "magnetic_order": "none"}, "notes_on_the_results": {"notes": ["Within 1.5 eV of the Fermi level the density of states, per eV and atom and averaged over about 0.1 eV, is highest (1.08) at −1.45 eV. It stays above half of that from −2.53 to −1.07 eV, which reaches beyond those 1.5 eV. Within 1.5 eV of the Fermi level it is lowest (0.25) at +1.25 eV."]}, "run_times": {"this_property": ["Our DFT code, r²SCAN single point with density of states (10 atoms, 256 k-points, 1,575-point k-mesh for the density of states): 36 s on 16 vCPUs (AMD EPYC)."]}}